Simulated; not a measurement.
{"formula": "Nb2Fe5GeB2", "space_group": "P4/mbm", "property": "Bader charges", "method": {"name": "r²SCAN, with Bader's analysis of the density", "program": "our DFT code", "known_error": "In our tests on over 100 crystals, our DFT code's and VASP's mean charges of an element differed by 0.01 e in the median, and by about 0.3 e at most, in perchlorates, where our DFT code's match a calculation with all the electrons."}, "notes": ["A Bader charge is not an oxidation state: in a salt it's usually smaller, and in an alloy it also counts how the atoms share the space.", "Our own script averages the atoms' charges, and gives any maximum of the density on a bond between two like atoms of a non-metal or metalloid to those atoms.", "Electrons between the atoms, as in an electride, count as an atom's unless the density has a maximum there.", "The remaining notes are on the crystal's structure and ground state.", "r²SCAN puts the magnetic metals Cr, Fe and Co too low in energy beside many of their compounds, so one that has been made can seem unstable, most of all where that element is among its competing phases.", "r²SCAN can give a metal moments that are too large, or that the real one lacks, and can choose the wrong order."], "caution": "The crystal's structure or ground state is in some doubt; see the notes after the results.", "structure": {"cell": {"a": 8.597, "c": 2.991}, "sites": [["Nb", "4g", 0.1762, 0.6762, 0], ["Fe", "2c", 0, 0.5, 0.5], ["Fe", "8j", 0.0666, 0.2181, 0.5], ["Ge", "2a", 0, 0, 0], ["B", "4g", 0.38, 0.88, 0]], "relaxed_in": "r²SCAN", "starting_structure": "a calculated one from the Alexandria database"}, "values": {"mean_charges_e": {"Nb": 1.25, "Fe": -0.12, "Ge": -0.31, "B": -0.78}, "mean_basin_volumes_Å3": {"Nb": 12.5, "Fe": 10.9, "Ge": 14.2, "B": 8.4}}, "ground_state": {"method": "r²SCAN", "program": "our DFT code", "energy_above_hull_meV_per_atom": 155, "magnetic_order": "ferrimagnetic", "kind_of_order_is_decided_in_this_method": false}, "notes_on_the_results": {"notes": ["The remaining notes are on the crystal's structure and ground state.", "The magnetic order is undecided, since the lowest states are too close to rank with confidence.", "In its magnetic order, a distortion strains the crystal by up to 0.3%, which is averaged out in the structure that is given."]}, "run_times": {"this_property": ["Our DFT code, r²SCAN single point with Bader charges (20 atoms, 384 k-points, spin-polarised): 81 s on 16 vCPUs (AMD EPYC)."]}}